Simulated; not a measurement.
{"formula": "AlSiP3", "space_group": "Pnma", "property": "vacancy", "of": {"defect": "P vacancy", "site": ["P", "8d", 0.1101, 0.0588, 0.6069], "charge": 0}, "method": {"name": "r²SCAN supercell, relaxed in a fixed cell", "program": "dft", "known_error": "In 25 pure metals the vacancy's energy was 0.3 eV from the measured one on average and up to 1.1 eV off, and five vacancies other than O's in compounds with a gap were 0.2 to 1.1 eV too low; no alloy or metallic compound was checked, and of magnetic compounds only two oxides, whose O vacancies were 0.3 and 0.9 eV too high."}, "notes": ["It is in a supercell of 80 atoms that repeats every 11.8 Å.", "In the compound the chemical potential of P is at most its element's, and wherever it is lower, the vacancy costs less by as much.", "Only the neutral defect was calculated, though in a crystal with a gap a charged one may cost less.", "An element's sites are numbered in the order in which the structure lists them."], "structure": {"cell": {"a": 5.887, "b": 9.886, "c": 6.113}, "sites": [["Al", "4a", 0, 0, 0], ["Si", "4c", 0.0001, 0.25, 0.4378], ["P", "4c", 0.1136, 0.25, 0.0878], ["P", "8d", 0.1101, 0.0588, 0.6069]], "relaxed_in": "r²SCAN", "starting_structure": "a measured one from the Crystallography Open Database"}, "values": {"formation_energy_with_its_atom_put_in_its_element_eV": 2.45, "the_same_with_no_atom_moved_eV": 3.12, "element_as": "black P (space group Cmce; measured enthalpies start from red P or else from white P, which lies higher)", "change_of_net_moment_muB": 1.0}, "ground_state": {"method": "r²SCAN", "program": "dft", "energy_above_hull_meV_per_atom": 12, "magnetic_order": "none"}, "notes_on_the_results": {"notes": ["Of the sites that DFT relaxed, the cheapest is P2.", "Relaxing moves the nearest atoms: 1 P by 0.18 Å inwards; 1 Si by 0.26 Å inwards; 2 Al by 0.25 Å outwards on average. The only distance that shortens by 0.4 Å or more, to under 3.6 Å, is P–Si, from 3.13 to 2.68 Å.", "The crystal's gap in r²SCAN is 0.52 eV, and the vacancy leaves 1.0 electrons in it, about 0.2 eV above the valence band.", "A learned potential (PET-OMat) gave DFT its first guesses, and found no other low minimum by pushing the atoms around this vacancy. From the undistorted crystal, DFT reached the same energy. Also relaxed: P1, 0.23 eV higher (its largest move is Al's 0.29 Å).", "The remaining notes are on the crystal's structure and ground state.", "At its size, the gap in r²SCAN is typically 20 to 40% too narrow, by our tests, and can be under half the real one."]}, "run_times": {"this_property": ["The learned potential PET-OMat, relaxations of a supercell with a vacancy (79 atoms, 2 defect positions): 65 s on 16 vCPUs (AMD EPYC).", "r²SCAN relaxation in a fixed cell, 7 runs (8 k-points): from 2.8 min (79 atoms, 6 steps) to 12 min (79 atoms, spin-polarised, 5 steps) on 16 vCPUs, summing to 36 min.", "r²SCAN single point, 9 runs (79 atoms, spin-polarised): from 75 s (8 k-points) to 8.2 min (32 k-points) on 16 vCPUs, summing to 23 min.", "r²SCAN single point, 2 runs (20 atoms): 14 s (32 k-points) and 29 s (128 k-points) on 4 vCPUs (Intel Xeon).", "Together these used 16 vCPU-hours.", "Its runs, timed or not, include those on the perfect crystal, but not any shared ones behind its element's energy."]}}